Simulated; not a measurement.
{"formula": "Mg6Ga2N", "space_group": "Fm-3m", "property": "electric field gradients and quadrupole couplings", "method": {"name": "r²SCAN", "program": "dft", "known_error": "In our tests on 74 crystals, 83 quadrupole couplings of various elements lay typically 10% from the measured ones, and within 25% four times in five, though small ones can be far off."}, "notes": ["The gradients are for atoms at rest. Vzz is the tensor's principal value of largest size. A coupling is the size of eQVzz/h, for the isotope's tabulated quadrupole moment Q (Stone, IAEA, INDC(NDS)-0833, 2021)."], "structure": {"cell": {"a": 8.575}, "sites": [["Mg", "24e", 0.2463, 0, 0], ["Ga", "8c", 0.25, 0.25, 0.25], ["N", "4a", 0, 0, 0]], "relaxed_in": "r²SCAN", "starting_structure": "a guess, made by putting other elements into a known structure and scaling its cell"}, "values": {"sites": {"Mg": {"Vzz_1e21_V_per_m2": -2.08, "asymmetry": 0.0, "Vzz_axis": "along ⟨100⟩ (towards a neighbouring N)", "isotope": "25Mg", "quadrupole_coupling_size_MHz": 10.0, "highest_NQR_line_MHz": 3.0}, "Ga": {"Vzz_1e21_V_per_m2": 0.0}, "N": {"Vzz_1e21_V_per_m2": 0.0}}}, "ground_state": {"method": "r²SCAN", "program": "dft", "energy_above_hull_meV_per_atom": 56, "magnetic_order": "none"}, "notes_on_the_results": {"notes": ["Among the atoms of Mg, Vzz lies along 3 different directions."]}, "run_times": {"this_property": ["r²SCAN single point with electric field gradients, 2 runs (9 atoms): 10 s (11×11×11 k-mesh) and 19 s (14×14×14 k-mesh) on 4 vCPUs (AMD EPYC)."]}}